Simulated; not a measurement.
{"material": "amorphous Si₈₉Al₁₁ oxynitride with 39% N", "nominal_atomic_percent": {"Al": 4.19, "N": 24.16, "O": 37.79, "Si": 33.87}, "how_its_cells_were_made": "The learned potential PET-MAD-S 1.6 cooled 6 melts of about 100 atoms (starting temperature 3800 to 4400 K) at 84 to 96 K/ps, with its pressure corrected to DFT's, to 45% of their starting temperature, and then to 300 K in a few ps. VASP, in r²SCAN+rVV10 without spin, then relaxed each glass's atoms and volume at 0 K. Springs kept the hot anions from pairing. So fast a quench leaves more disorder than a real glass has, and the composition may really crystallise or unmix.", "cell": "Number 3 of 6. One cell's values scatter about the glass's.", "atoms_in_the_cell": {"Al": 5, "N": 25, "O": 38, "Si": 34}, "structure": {"method": "A learned potential's quench, last relaxed in r²SCAN+rVV10 by our DFT code.", "cubic_cell_side_angstrom": 10.709, "positions_angstrom": {"Al": [[3.45, 0.93, 8.94], [9.98, 9.7, 8.41], [4.06, 5.24, 0.09], [9.57, 6.93, 6.96], [10.47, 6.44, 4.06]], "N": [[4.17, 8.68, 6.0], [1.88, 10.51, 2.56], [6.71, 6.56, 9.18], [0.86, 7.28, 2.77], [4.45, 7.23, 10.67], [2.78, 6.04, 6.6], [8.16, 4.43, 10.34], [6.64, 8.82, 0.43], [7.49, 4.77, 2.59], [0.03, 3.69, 9.69], [6.29, 4.16, 7.56], [10.17, 4.62, 3.85], [0.64, 1.96, 3.98], [3.3, 8.62, 2.27], [8.86, 0.4, 8.06], [7.36, 0.18, 2.08], [4.7, 0.26, 1.26], [1.56, 5.12, 8.48], [3.08, 5.98, 1.7], [9.03, 9.55, 10.01], [9.39, 10.36, 4.2], [5.22, 6.67, 6.85], [8.68, 2.29, 3.3], [9.18, 7.59, 4.81], [9.71, 6.34, 8.81]], "O": [[9.98, 8.78, 6.82], [2.69, 7.71, 8.72], [9.01, 8.83, 1.97], [5.61, 4.7, 0.6], [2.05, 1.96, 9.05], [2.89, 10.1, 10.38], [6.88, 1.75, 6.81], [2.12, 4.37, 3.68], [7.05, 8.49, 6.31], [4.75, 2.05, 8.51], [4.83, 0.35, 5.31], [2.79, 4.02, 10.55], [5.59, 6.92, 2.39], [8.54, 6.96, 0.38], [5.54, 8.83, 8.56], [8.2, 5.87, 6.84], [3.37, 1.89, 3.71], [4.23, 5.37, 8.88], [0.22, 6.19, 6.05], [7.89, 3.91, 5.23], [6.74, 0.48, 10.1], [4.84, 4.69, 3.44], [8.95, 1.76, 10.25], [1.12, 3.77, 5.95], [6.92, 2.57, 1.23], [7.08, 8.89, 3.78], [6.7, 6.39, 4.58], [2.28, 0.13, 5.26], [1.5, 8.02, 0.28], [4.67, 2.82, 5.88], [6.03, 2.05, 3.69], [8.74, 3.21, 7.82], [0.92, 9.56, 8.81], [0.94, 8.85, 4.64], [3.5, 6.65, 4.25], [0.59, 5.72, 0.4], [9.47, 1.74, 5.82], [3.39, 10.58, 7.61]], "Si": [[7.79, 4.35, 6.77], [0.8, 3.64, 4.31], [1.34, 5.19, 6.67], [3.89, 7.0, 5.79], [8.36, 8.57, 0.5], [3.59, 10.29, 6.06], [8.2, 9.77, 3.01], [8.47, 1.63, 7.07], [5.57, 8.34, 7.01], [8.29, 0.35, 9.68], [9.14, 3.21, 9.63], [0.18, 5.41, 9.57], [1.47, 6.73, 1.29], [1.71, 8.79, 3.1], [5.55, 2.62, 7.26], [3.29, 10.17, 1.45], [8.25, 6.08, 9.77], [7.19, 1.77, 2.6], [4.24, 7.37, 1.61], [2.94, 6.21, 8.26], [4.74, 1.81, 4.6], [5.73, 5.66, 8.09], [7.47, 7.78, 4.88], [8.58, 3.97, 3.72], [2.01, 8.86, 9.7], [1.72, 3.42, 9.53], [9.74, 1.35, 4.26], [6.16, 5.67, 3.22], [2.04, 0.94, 3.84], [3.35, 5.32, 3.29], [10.09, 9.04, 5.12], [6.2, 10.48, 0.8], [5.82, 7.91, 9.94], [7.05, 4.14, 0.97]]}}, "density": {"method": "The volume that VASP's r²SCAN+rVV10 gave after the learned potential's quench.", "known_error": "It was 4% from the measured density (root mean square) in 45 oxide glasses and dense films.", "g_per_cm3": 2.77}, "thermal_conductivity": {"method": "Calculated by the harmonic theory of Allen and Feldman, in r²SCAN+rVV10 without spin, by our plane-wave PAW DFT code. That relaxed the cell's atoms again at its volume, to 0.003 eV/Å, and found its force constants by perturbation theory, at 500 eV and Γ. They were interpolated to 4×4×4 wavevectors, with the long-ranged forces of the Born charges. A mode's diffusivity sums its couplings to the others by the heat flux, and we gave that sum's delta function a Gaussian's standard deviation of 1.6 meV, which is four spacings of the lower half of the modes. The modes have Bose–Einstein statistics, and the structure is frozen at every temperature. Anharmonicity, the long free paths of sound waves, any electrons' heat and a film's interfaces are left out.", "known_error": "It usually reads low, and it failed its check on films. For about 55 bulk oxide glasses at room temperature, it gave a median 0.8 of the measured value, and 0.65 to 1.1 for eight in ten. About a quarter of those were measured as diffusivities, which we multiplied by our own heat capacities. For 19 oxide and nitride films the median was 0.8 too, but that range was 0.5 to 1.6, and it predicted the changes between one laboratory's films no better than assuming none. In–Zn and In–Ga–Zn oxides read 0.45 to 0.75, and no oxide of Hf or Zr could be checked. Other temperatures are nearly unchecked, and the cold values can be much lower still, as Si₃N₄'s was at 100 K.", "cautions": ["Some of these results are doubtful; see the notes after them."], "at_300_k_w_per_m_k": 1.14, "along_x_y_and_z_at_300_k_w_per_m_k": [1.19, 1.13, 1.11], "by_temperature_w_per_m_k": {"100 K": 0.455, "150 K": 0.707, "200 K": 0.897, "250 K": 1.04, "300 K": 1.14, "400 K": 1.29, "500 K": 1.38, "600 K": 1.44}, "notes_on_the_results": {"cautions": ["In this cell, halving or doubling the Gaussian changes the value at 100 K by 10%."]}}, "dielectric_response": {"method": "Perturbation theory in r²SCAN+rVV10 by our DFT code, on a shifted 2×2×2 mesh, with the ions' part from the harmonic modes at Γ. One soft mode can dominate that part in a cell.", "known_error": "These weren't themselves checked against measurements. In 356 oxide cells both constants were a median 2% above those of a method in VASP, whose static constant erred by about 25% against measured oxides. That one was 1.6 to 1.8 times too high for five of nine films with much La or Zr, and only 0.4 to 0.6 of the four highest measured constants, those of Nb₂O₅, SrTa₂O₆, LaLuO₃ and a bismuth borate.", "electronic_dielectric_constant": 3.0, "static_dielectric_constant": 6.41, "mean_born_charges_e": {"Al": 2.92, "N": -2.17, "O": -1.83, "Si": 3.22}}, "run_times": ["r²SCAN+rVV10 relaxation, perturbation theory with a field and Allen–Feldman sums in our DFT code (102 atoms): 371 s on 16 vCPUs (AMD EPYC)."]}